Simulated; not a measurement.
{"formula": "CsAgVBr6", "space_group": "C2", "property": "Bader charges", "method": {"name": "r²SCAN+U+rVV10 (U = 1 eV on V), with Bader's analysis of the density", "program": "our DFT code", "known_error": "In our tests on over 100 crystals, our DFT code's and VASP's mean charges of an element differed by 0.01 e in the median, and by about 0.3 e at most, in perchlorates, where our DFT code's match a calculation with all the electrons."}, "notes": ["Sites are numbered by element in the order of the structure's list, and are given only where an element's atoms differ by 0.05 e or more.", "A Bader charge is not an oxidation state: in a salt it's usually smaller, and in an alloy it also counts how the atoms share the space.", "Our own script averages the atoms' charges, and gives any maximum of the density on a bond between two like atoms of a non-metal or metalloid to those atoms.", "The remaining notes are on the crystal's structure and ground state.", "r²SCAN+U+rVV10 can choose the wrong magnetic order, or give one to a crystal that really has none.", "With a U, an order of the d orbitals can distort a crystal far more than it really does."], "caution": "The crystal's structure or ground state is in some doubt; see the notes after the results.", "values": {"mean_charges_e": {"Cs": 0.87, "Ag": 0.67, "V": 1.64, "Br": -0.53}, "charges_of_unlike_sites_e": {"Br1": -0.5, "Br2": -0.58, "Br3": -0.51}, "mean_basin_volumes_Å3": {"Cs": 39.7, "Ag": 18.2, "V": 10.3, "Br": 37.2}}, "structure": {"cell": {"a": 7.144, "b": 11.391, "c": 7.983, "beta": 93.71}, "sites": [["Cs", "2a", 0, 0, 0], ["Ag", "2b", 0, 0.6953, 0.5], ["V", "2b", 0, 0.349, 0.5], ["Br", "4c", 0.1273, 0.5221, 0.6888], ["Br", "4c", 0.1552, 0.2148, 0.7065], ["Br", "4c", 0.2018, 0.8525, 0.667]], "relaxed_in": "r²SCAN+U+rVV10 (U = 1 eV on V)", "starting_structure": "a calculated one from the Alexandria database"}, "ground_state": {"method": "r²SCAN+U+rVV10", "program": "our DFT code", "energy_above_hull_meV_per_atom": 89, "magnetic_order": "antiferromagnetic", "kind_of_order_is_decided_in_this_method": false}, "notes_on_the_results": {"notes": ["The basins leave out 10% of the cell, where the density is under 0.001 electrons per bohr³.", "The remaining notes are on the crystal's structure and ground state.", "The crystal's relaxation began in space group P312 with 9 atoms in the primitive cell, and didn't keep that symmetry.", "The magnetic order is undecided, since the lowest states are too close to rank with confidence.", "The gap depends on the order: in r²SCAN+U+rVV10 and on the same k-points, another state, with a net moment of 1.0 μB per formula unit, has a gap that is 0.06 eV narrower.", "The crystal has moments on Ag, which has no U, and in our tests on such compounds the gap in r²SCAN+U+rVV10 was typically a third of HSE06's."]}, "run_times": {"this_property": ["Our DFT code, r²SCAN+U+rVV10 single point with Bader charges (18 atoms, 64 k-points, spin-polarised): 2.1 min on 16 vCPUs (Intel Xeon)."]}}